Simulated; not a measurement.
{"formula": "ScNi9Zn2", "space_group": "P4/mmm", "property": "Bader charges", "method": {"name": "r²SCAN, with Bader's analysis of the density", "program": "our DFT code", "known_error": "In our tests on over 100 crystals, our DFT code's and VASP's mean charges of an element differed by 0.01 e in the median, and by about 0.3 e at most, in perchlorates, where our DFT code's match a calculation with all the electrons."}, "notes": ["Sites are numbered by element in the order of the structure's list, and are given only where an element's atoms differ by 0.05 e or more.", "A Bader charge is not an oxidation state: in a salt it's usually smaller, and in an alloy it also counts how the atoms share the space.", "Our own script averages the atoms' charges, and gives any maximum of the density on a bond between two like atoms of a non-metal or metalloid to those atoms.", "Electrons between the atoms, as in an electride, count as an atom's unless the density has a maximum there.", "The remaining notes are on the crystal's structure and ground state.", "r²SCAN can give a metal moments that are too large, or that the real one lacks, and can choose the wrong order."], "structure": {"cell": {"a": 3.6, "c": 10.631}, "sites": [["Sc", "1a", 0, 0, 0], ["Ni", "1c", 0.5, 0.5, 0], ["Ni", "2e", 0, 0.5, 0.5], ["Ni", "2h", 0.5, 0.5, 0.3368], ["Ni", "4i", 0, 0.5, 0.1779], ["Zn", "2g", 0, 0, 0.3396]], "relaxed_in": "r²SCAN", "starting_structure": "a calculated one from the Alexandria database"}, "values": {"mean_charges_e": {"Sc": 1.5, "Ni": -0.23, "Zn": 0.31}, "charges_of_unlike_sites_e": {"Ni1": -0.51, "Ni2": -0.11, "Ni3": -0.1, "Ni4": -0.3}, "mean_basin_volumes_Å3": {"Sc": 9.2, "Ni": 12.0, "Zn": 10.5}}, "ground_state": {"method": "r²SCAN", "program": "our DFT code", "energy_above_hull_meV_per_atom": 44, "magnetic_order": "ferromagnetic"}, "run_times": {"this_property": ["Our DFT code, r²SCAN single point with Bader charges (12 atoms, 600 k-points, spin-polarised): 64 s on 16 vCPUs (Intel Xeon)."]}}